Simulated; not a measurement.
{"series": "Ions by the loss of NCO from Al(NCO)X, in the gas", "what_changes": "the ligand X", "about": "These values are gathered from the members' own records, and the series may have further members that aren't given here. A pair of members is compared in the methods that have both. The methods disagree on it if two put it in opposite orders, each by more than any stated margin, and it's otherwise too close to tell if one is within that margin. Signs are counted likewise. A percentage is null where the mean size is within the margin. Agreement between methods doesn't show that they're right.", "quantities": [{"quantity": "the threshold at 0 K of dissociative attachment, with the electron on what is lost, in eV", "methods_and_checks": ["A threshold is the least energy that an electron has to bring for the parts at rest, with no barrier or resonance calculated, and a negative one means that the step gives out energy. Single points in PySCF, in a triple-zeta basis with diffuse functions (quadruple zeta for CCSD(T)), on ωB97X-D3(BJ) structures, with a shared spin–orbit shift and, unless the value is vertical, zero-point energy. A member may never have been made. Each ion has the lowest form that any start reached. Other isomers weren't searched for, and may lie lower. Thresholds of attachment aren't checked against measurements."], "members": [{"member": "e⁻ + AlH(NCO) → AlH + NCO⁻ (X = H)", "ωB97M-V": 0.16, "PBE0-D3(BJ)": 0.5, "r²SCAN-D4": 0.71, "B2GP-PLYP-D3(BJ)": 0.37, "CCSD(T)": 0.2}, {"member": "e⁻ + AlMe(NCO) → AlMe + NCO⁻ (X = Me)", "ωB97M-V": 0.13, "PBE0-D3(BJ)": 0.46, "r²SCAN-D4": 0.65, "B2GP-PLYP-D3(BJ)": 0.32, "CCSD(T)": 0.15}, {"member": "e⁻ + AlCl(NCO) → AlCl + NCO⁻ (X = Cl)", "ωB97M-V": -0.54, "PBE0-D3(BJ)": -0.16, "r²SCAN-D4": 0.04, "B2GP-PLYP-D3(BJ)": -0.3, "CCSD(T)": -0.45}, {"member": "e⁻ + Al(NCO)2 → Al(NCO) + NCO⁻ (X = NCO, isocyanato)", "ωB97M-V": -0.47, "PBE0-D3(BJ)": -0.09, "r²SCAN-D4": 0.11, "B2GP-PLYP-D3(BJ)": -0.23, "CCSD(T)": -0.38}], "agreement": {"margin": 0.05, "all methods": {"on_each_member's_sign": {"agree": 2, "disagree": 1, "too_close_to_tell": 1}, "on_each_pair's_order": {"agree": 5, "disagree": 0, "too_close_to_tell": 1}}, "PBE0-D3(BJ) against ωB97M-V": {"on_each_member's_sign": {"agree": 4, "disagree": 0}, "on_each_pair's_order": {"agree": 5, "disagree": 0, "too_close_to_tell": 1}, "mean_difference": 0.357, "mean_absolute_difference_as_percent_of_the_mean_size": 110.0, "mean_absolute_difference_in_changes_between_members_as_percent_of_their_mean_size": 7.0}, "r²SCAN-D4 against ωB97M-V": {"on_each_member's_sign": {"agree": 2, "disagree": 1, "too_close_to_tell": 1}, "on_each_pair's_order": {"agree": 5, "disagree": 0, "too_close_to_tell": 1}, "mean_difference": 0.557, "mean_absolute_difference_as_percent_of_the_mean_size": 171.5, "mean_absolute_difference_in_changes_between_members_as_percent_of_their_mean_size": 7.8}, "B2GP-PLYP-D3(BJ) against ωB97M-V": {"on_each_member's_sign": {"agree": 4, "disagree": 0}, "on_each_pair's_order": {"agree": 5, "disagree": 0, "too_close_to_tell": 1}, "mean_difference": 0.22, "mean_absolute_difference_as_percent_of_the_mean_size": 67.7, "mean_absolute_difference_in_changes_between_members_as_percent_of_their_mean_size": 6.7}, "CCSD(T) against ωB97M-V": {"on_each_member's_sign": {"agree": 4, "disagree": 0}, "on_each_pair's_order": {"agree": 5, "disagree": 0, "too_close_to_tell": 1}, "mean_difference": 0.06, "mean_absolute_difference_as_percent_of_the_mean_size": 18.5, "mean_absolute_difference_in_changes_between_members_as_percent_of_their_mean_size": 9.6}}}, {"quantity": "the threshold at 0 K of dissociative ionisation, in eV", "methods_and_checks": ["A threshold is the least energy that an electron has to bring for the parts at rest, with no barrier or resonance calculated, and a negative one means that the step gives out energy. Single points in PySCF, in a triple-zeta basis with diffuse functions (quadruple zeta for CCSD(T)), on ωB97X-D3(BJ) structures, with a shared spin–orbit shift and, unless the value is vertical, zero-point energy. A member may never have been made. Each ion has the lowest form that any start reached. Other isomers weren't searched for, and may lie lower. The check that follows covers only the members that are marked as within it. On 16 measured thresholds of dissociative ionisation (of halomethanes, three hydrides and three carbonyls), ωB97M-V is off by a mean of 0.25 eV (2.1%), which passes the limit of 3% that was set beforehand, as do its trends."], "members": [{"member": "e⁻ + AlH(NCO) → AlH⁺ + NCO + 2 e⁻ (X = H)", "ωB97M-V": 11.84, "PBE0-D3(BJ)": 12.04, "r²SCAN-D4": 12.07, "B2GP-PLYP-D3(BJ)": 12.07, "CCSD(T)": 12.07}, {"member": "e⁻ + AlMe(NCO) → AlMe⁺ + NCO + 2 e⁻ (X = Me)", "ωB97M-V": 11.35, "PBE0-D3(BJ)": 11.52, "r²SCAN-D4": 11.55, "B2GP-PLYP-D3(BJ)": 11.59, "CCSD(T)": 11.58}, {"member": "e⁻ + AlCl(NCO) → AlCl⁺ + NCO + 2 e⁻ (X = Cl)", "ωB97M-V": 12.23, "PBE0-D3(BJ)": 12.38, "r²SCAN-D4": 12.37, "B2GP-PLYP-D3(BJ)": 12.43, "CCSD(T)": 12.38}, {"member": "e⁻ + Al(NCO)2 → Al(NCO)⁺ + NCO + 2 e⁻ (X = NCO, isocyanato)", "ωB97M-V": 12.21, "PBE0-D3(BJ)": 12.34, "r²SCAN-D4": 12.3, "B2GP-PLYP-D3(BJ)": 12.38, "CCSD(T)": 12.34}], "agreement": {"margin": 0.05, "all methods": {"on_each_member's_sign": {"agree": 4, "disagree": 0}, "on_each_pair's_order": {"agree": 5, "disagree": 0, "too_close_to_tell": 1}}, "PBE0-D3(BJ) against ωB97M-V": {"on_each_member's_sign": {"agree": 4, "disagree": 0}, "on_each_pair's_order": {"agree": 5, "disagree": 0, "too_close_to_tell": 1}, "mean_difference": 0.162, "mean_absolute_difference_as_percent_of_the_mean_size": 1.4, "mean_absolute_difference_in_changes_between_members_as_percent_of_their_mean_size": 7.6}, "r²SCAN-D4 against ωB97M-V": {"on_each_member's_sign": {"agree": 4, "disagree": 0}, "on_each_pair's_order": {"agree": 5, "disagree": 0, "too_close_to_tell": 1}, "mean_difference": 0.165, "mean_absolute_difference_as_percent_of_the_mean_size": 1.4, "mean_absolute_difference_in_changes_between_members_as_percent_of_their_mean_size": 15.9}, "B2GP-PLYP-D3(BJ) against ωB97M-V": {"on_each_member's_sign": {"agree": 4, "disagree": 0}, "on_each_pair's_order": {"agree": 5, "disagree": 0, "too_close_to_tell": 1}, "mean_difference": 0.21, "mean_absolute_difference_as_percent_of_the_mean_size": 1.8, "mean_absolute_difference_in_changes_between_members_as_percent_of_their_mean_size": 8.0}, "CCSD(T) against ωB97M-V": {"on_each_member's_sign": {"agree": 4, "disagree": 0}, "on_each_pair's_order": {"agree": 5, "disagree": 0, "too_close_to_tell": 1}, "mean_difference": 0.185, "mean_absolute_difference_as_percent_of_the_mean_size": 1.6, "mean_absolute_difference_in_changes_between_members_as_percent_of_their_mean_size": 12.6}}}, {"quantity": "the threshold at 0 K of dissociative attachment, with the electron on what remains, in eV", "methods_and_checks": ["A threshold is the least energy that an electron has to bring for the parts at rest, with no barrier or resonance calculated, and a negative one means that the step gives out energy. Single points in PySCF, in a triple-zeta basis with diffuse functions (quadruple zeta for CCSD(T)), on ωB97X-D3(BJ) structures, with a shared spin–orbit shift and, unless the value is vertical, zero-point energy. A member may never have been made. Each ion has the lowest form that any start reached. Other isomers weren't searched for, and may lie lower. Thresholds of attachment aren't checked against measurements."], "members": [{"member": "e⁻ + AlH(NCO) → AlH⁻ + NCO (X = H)", "ωB97M-V": 3.59, "PBE0-D3(BJ)": 3.59, "r²SCAN-D4": 3.63, "B2GP-PLYP-D3(BJ)": 3.85, "CCSD(T)": 3.58}, {"member": "e⁻ + AlCl(NCO) → AlCl⁻ + NCO (X = Cl)", "ωB97M-V": 2.94, "PBE0-D3(BJ)": 2.98, "r²SCAN-D4": 3.07, "B2GP-PLYP-D3(BJ)": 3.2, "CCSD(T)": 2.99}, {"member": "e⁻ + Al(NCO)2 → Al(NCO)⁻ + NCO (X = NCO, isocyanato)", "ωB97M-V": 2.92, "PBE0-D3(BJ)": 2.96, "r²SCAN-D4": 3.05, "B2GP-PLYP-D3(BJ)": 3.17, "CCSD(T)": 2.94}], "agreement": {"margin": 0.05, "all methods": {"on_each_member's_sign": {"agree": 3, "disagree": 0}, "on_each_pair's_order": {"agree": 2, "disagree": 0, "too_close_to_tell": 1}}, "PBE0-D3(BJ) against ωB97M-V": {"on_each_member's_sign": {"agree": 3, "disagree": 0}, "on_each_pair's_order": {"agree": 2, "disagree": 0, "too_close_to_tell": 1}, "mean_difference": 0.0267, "mean_absolute_difference_as_percent_of_the_mean_size": 0.8, "mean_absolute_difference_in_changes_between_members_as_percent_of_their_mean_size": 6.0}, "r²SCAN-D4 against ωB97M-V": {"on_each_member's_sign": {"agree": 3, "disagree": 0}, "on_each_pair's_order": {"agree": 2, "disagree": 0, "too_close_to_tell": 1}, "mean_difference": 0.1, "mean_absolute_difference_as_percent_of_the_mean_size": 3.2, "mean_absolute_difference_in_changes_between_members_as_percent_of_their_mean_size": 13.4}, "B2GP-PLYP-D3(BJ) against ωB97M-V": {"on_each_member's_sign": {"agree": 3, "disagree": 0}, "on_each_pair's_order": {"agree": 2, "disagree": 0, "too_close_to_tell": 1}, "mean_difference": 0.257, "mean_absolute_difference_as_percent_of_the_mean_size": 8.1, "mean_absolute_difference_in_changes_between_members_as_percent_of_their_mean_size": 1.5}, "CCSD(T) against ωB97M-V": {"on_each_member's_sign": {"agree": 3, "disagree": 0}, "on_each_pair's_order": {"agree": 2, "disagree": 0, "too_close_to_tell": 1}, "mean_difference": 0.02, "mean_absolute_difference_as_percent_of_the_mean_size": 0.8, "mean_absolute_difference_in_changes_between_members_as_percent_of_their_mean_size": 9.0}}}]}